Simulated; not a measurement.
{"formula": "TaNiCuAl", "space_group": "F-43m", "property": "optical response and colour of a metal", "method": {"name": "r²SCAN", "program": "dft", "known_error": "In our tests on 21 metals, its reflectance near 633 nm missed the measured one by 4 percentage points in the median, but by 19 to 28 in copper, TiN and AuAl₂, and in an earlier test by 38 in VN."}, "notes": ["The spectrum is that of independent particles, without local fields or spin–orbit coupling. The free electrons' damping isn't calculated, but taken as 0.1 eV. The transitions between bands are smeared by 0.1 eV, and their lifetimes, which would smooth peaks and dips, are left out.", "A reflectance is a flat surface's at normal incidence, and the colour is that of its mirror reflection in daylight. They and ε are means over polarisations. The film is free-standing and has that mean ε, and the sunlight is AM1.5G. The sphere is far smaller than the wavelength, and a value for a range is a mean over photon energy. The dip is the lowest clear local minimum from 390 to 750 nm, and its place is only rough.", "r²SCAN puts the filled d bands of Cu too high, so any transitions from them begin too low, in a true metal by some tenths of an eV.", "The lowest plasmon is taken as the first energy at which ε₁ rises through zero with an ε₂ under 2, or under 5 if that zero is sharp. The strongest peak of energy loss can lie far higher. Over 8 eV ε₁ often grazes zero, so the plasmon can be many eV wide, and another zero could have counted. Its energy hasn't been tested against measurement."], "values": {"unscreened_plasma_energy_of_free_electrons_eV": 4.76, "lowest_plasmon_eV": 17.06, "interband_onset_eV": 0.35, "reflectance_percent": {"450 nm": 44, "550 nm": 46, "633 nm": 43, "650 nm": 44}, "permittivity_at_633_nm": {"ε1": 6.6, "ε2": 15}, "dip_in_reflectance": {"wavelength_nm": 400, "reflectance_percent": 41}, "interband_ε2": {"0.5 eV": 3.1, "0.75 eV": 14, "1 eV": 25, "1.25 eV": 32, "1.5 eV": 21, "2 eV": 15, "3 eV": 13, "5 eV": 11}, "colour_CIELAB": {"L*": 74, "a*": -4, "b*": 2, "C*": 4}, "sunlight_absorbed_by_an_opaque_piece_percent": 48, "daylight_through_a_10_nm_film_percent": 26, "absorption_of_a_small_sphere_in_water_um2_per_um3": {"400 to 700 nm": 13, "700 to 1350 nm": 5.9}, "mean_interband_ε2_from_800_to_2500_nm": 21}, "structure": {"cell": {"a": 5.99}, "sites": [["Ta", "4a", 0, 0, 0], ["Ni", "4c", 0.25, 0.25, 0.25], ["Cu", "4d", 0.75, 0.75, 0.75], ["Al", "4b", 0.5, 0.5, 0.5]], "relaxed_in": "r²SCAN", "starting_structure": "a calculated one from the Open Quantum Materials Database"}, "ground_state": {"method": "r²SCAN", "program": "dft", "energy_above_hull_meV_per_atom": 85, "magnetic_order": "none"}, "notes_on_the_results": {"notes": ["The mean ε₁ first rises through zero at 0.73 eV, but with an ε₂ of 18 that is too damped to count as a plasmon. The lowest zero that is sharp, or has little loss, is the plasmon at 17.06 eV.", "Up to 8 eV, the mean ε₂ of the transitions between bands has local peaks of 32 at 1.2 eV, 18 at 2.4 eV and 20 at 4.1 eV. It first reaches 1 at 0.35 eV. A clear window, in which it stays under 1 just above the plasmon, is looked for only where the plasmon lies under 5 eV.", "Between 0.5 and 5 eV, a small sphere of it in water absorbs with its most prominent peak at 3.64 eV, where its cross-section for each volume is 21 μm² per μm³ and ε is 4.6 + 14i. By 5 eV that cross-section has risen further, to 47. The sphere's plasmon needs ε₁ near −3.5 and a small ε₂."]}, "run_times": {"this_property": ["r²SCAN single point with independent-particle optics (4 atoms, 10×10×10 k-mesh, 55 bands, k·p interpolation between the k-points): 32 s on 4 vCPUs (Intel Xeon)."]}}